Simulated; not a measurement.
{"step": "CCCHCHCHCC* + O* → CCCHCCHCC* + OH*", "face": "Ru(10-15)", "about": "Part of a network of reactions for the thermal atomic layer deposition of Ru on itself. The slab was cut from the crystal at rev-vdW-DF2's lattice (a = 2.711, c = 4.276 Å), and is 7.2 Å thick, with its lowest 50% of atoms held. It has narrow (0001) terraces, between steps of both close-packed sorts. In rev-vdW-DF2's tests of this slab with Cl, CO and an adatom, a finer k-mesh than the energies' moved an energy of adsorption by up to 0.01 eV (0.6%), a wider cell (where the site was the same) by 0.01 eV (0.6%), and more held layers by 0.13 eV (7.0%), where the percentages are of those energies' mean size.", "method": "Plane-wave PAW DFT in our DFT code. rev-vdW-DF2 made the structures and vibrations, from starts that learned potentials proposed, and r²SCAN+rVV10, optB88-vdW and RPBE are single points on those structures. optB88-vdW is close kin to rev-vdW-DF2, so their agreement shows little, and RPBE has no dispersion, so it binds large fragments too weakly. A star marks what is adsorbed. Each fragment is alone in its cell on a clean face, where a film that grows is crowded and rough. Energies are electronic, with no zero-point energy unless they say so. The slab is Ru80, with its lowest 40 atoms held, in a cell of 1.35 nm² by 22.5 Å, with a dipole correction. Its k-mesh is 2×2 shifted for structures and 3×3 for energies, which are extrapolated from a Gaussian smearing of 0.2 eV. Each energy had a search for lower electronic states. rev-vdW-DF2's also tested for a magnet, and the other methods have spin only where it found one. Wavenumbers are with the slab held still, so by the reduced mass the stretch of a bond to one of its atoms is too low, by up to about half where that atom is much the lighter. Reactants and products are each at their lowest found, and apart, from runs that aren't among those timed here. Atoms count as bonded within 1.22 times the sum of their covalent radii plus 0.1 Å, and hollows of different stacking aren't told apart.", "search": "The learned potential PET-MAD began 18 scans and 40 guesses with the bonds half made, and refined the lowest, which it also tried at 24 other places. Another learned potential climbed from 32 copies of the lowest tops. DFT tried 2 of the lowest paths, and a lower one may exist. Moves between sites and conformers are taken to be faster than the step. One calculator jumped between all these structures, which is the likely cause of any warning on its trajectory's energy.", "known_errors": ["Against 15 barriers of small molecules on Ru, Rh, Ir and NiAl, derived from measurements (three are those of functionals that match molecular beams, one of them RPBE), the mean absolute error was 0.41 eV (46% of the mean size) in rev-vdW-DF2, 0.50 (55%) in r²SCAN+rVV10, 0.35 (39%) in optB88-vdW and 0.16 (18%) in RPBE. On average rev-vdW-DF2 put the 7 from the gas 0.56 eV (77%) too low, the 5 splittings on the surface 0.29 eV (31%) too low and the 3 recombinations 0.28 eV (22%) too high. In rev-vdW-DF2, 29 differences between them of over 0.2 eV (0.87 on average) were 58% off, and 86% had the right sign. So rev-vdW-DF2 missed our pass mark (0.2 eV and 25%, with differences under 50% off and 85% right in sign). RPBE met it. Trends between faces are barely tested. No measured case had a halogen, a precursor or a large ligand, or was on Mo or a silicide.", "A random 162 steps were searched again on PET-MAD alone, about three times as hard and from another seed. In rev-vdW-DF2 its top was over 0.1 eV lower (about 14% of a typical barrier) in 24, and that much higher in 11. Only 10 of the lower ones were converged saddles that lead to the products, and those were at most 0.5 eV lower.", "As a test of the program alone, VASP made r²SCAN+rVV10 single points on the same structures for 1099 steps of smaller fragments without spin. Its barriers differed from our DFT code's by a mean 0.004 eV (0.6% of their mean size), and by at most 0.03."], "outcome": "The top is a saddle that was converged on DFT's forces, with a negative curvature along its mode. DFT relaxations from its two sides gave the structures before and after it. Those could stop at 0.05 eV/Å, so either may be a shelf and no true minimum.", "top_above_the_reactants_eV": {"rev-vdW-DF2": 1.46, "r²SCAN+rVV10": 1.52, "optB88-vdW": 1.67, "RPBE": 2.12, "range": "0.66 eV, 39% of their mean size (0.21 eV without RPBE)"}, "reaction_energy_eV": {"rev-vdW-DF2": 0.26, "r²SCAN+rVV10": 0.17, "optB88-vdW": 0.43, "RPBE": 0.63, "range": "0.46 eV, 123% of their mean size (0.26 eV without RPBE)", "signs": "agree"}, "rates": {"about": "By transition-state theory, at kT/h over the highest in free energy of the top and the two sides, with no tunnelling, diffusion or count of equivalent paths. Where two fragments meet, a constant is per site, and is to be multiplied by both coverages. The adsorbate's atoms vibrate harmonically on a rigid slab, with imaginary modes and those under 50 cm⁻¹ raised to that, which understates the entropy of what is loosely bound.", "°C": [200, 300, 400], "forward": {"rev-vdW-DF2_zero_point_change_to_the_top_eV": -0.24, "rev-vdW-DF2_prefactor_over_the_top_at_300_°C_per_s": "1.1e+13", "log10_rate_constant_per_s": {"rev-vdW-DF2": [0.0, 2.4, 4.0], "r²SCAN+rVV10": [-0.6, 1.8, 3.6], "optB88-vdW": [-2.3, 0.4, 2.4], "RPBE": [-7.1, -3.5, -0.9], "range": [7.1, 5.9, 4.9], "range_without_RPBE": [2.3, 2.0, 1.6]}}, "backward": {"rev-vdW-DF2_zero_point_change_to_the_top_eV": -0.16, "rev-vdW-DF2_prefactor_over_the_top_at_300_°C_per_s": "6.2e+12", "log10_rate_constant_per_s": {"rev-vdW-DF2": [1.8, 3.8, 5.1], "r²SCAN+rVV10": [0.2, 2.4, 4.0], "optB88-vdW": [1.2, 3.3, 4.7], "RPBE": [-1.4, 1.1, 2.9], "range": [3.2, 2.7, 2.2], "range_without_RPBE": [1.6, 1.4, 1.1]}}}, "in_rev-vdW-DF2": {"apart": {"CCCHCHCHCC*": "C to 3 Ru (×2); C to 2 Ru; C to 1 Ru (×2)", "O*": "O to 2 Ru", "CCCHCCHCC*": "C to 3 Ru (×2); C to 2 Ru (×2); C to 1 Ru (×2)", "OH*": "O to 2 Ru"}, "along_the_path": {"before": {"eV_against_the_top_on_the_structures_mesh": -1.39, "parting_C5–H6_Å": 1.09, "forming_H6–O11_Å": 2.46, "bonded": "C to 4 Ru (×2); C to 2 Ru (×2); C to 1 Ru (×3); O to 2 Ru"}, "top": {"eV_against_the_top_on_the_structures_mesh": 0.0, "parting_C5–H6_Å": 1.47, "forming_H6–O11_Å": 1.18, "bonded": "C to 4 Ru (×2); C to 2 Ru (×2); C to 1 Ru (×2); O to 2 Ru"}, "after": {"eV_against_the_top_on_the_structures_mesh": -0.45, "parting_C5–H6_Å": 2.61, "forming_H6–O11_Å": 0.98, "bonded": "C to 4 Ru (×2); C to 2 Ru (×2); C to 1 Ru (×2); O to 2 Ru"}}, "at_the_top": {"bonds_to_the_slab_Å": {"C1–Ru(s)": [2.11, 2.16, 2.23, 2.27], "C2–Ru(s)": [2.11, 2.22], "C5–Ru(s)": [2.11], "C7–Ru(s)": [2.42], "C9–Ru(s)": [2.12, 2.23], "C10–Ru(s)": [2.0, 2.16, 2.27, 2.44], "O11–Ru(s)": [2.0, 2.03]}, "own_bonds_Å": {"C1–C2": 1.43, "C2–C3": 1.45, "C3–C5": 1.4, "C5–C7": 1.48, "C7–C9": 1.41, "C9–C10": 1.38, "H6–O11": 1.18}, "bader_charge_e": -2.29, "bader_charges_e": {"C1": -0.54, "C2": -0.26, "C3": -0.01, "C5": -0.28, "C7": -0.04, "C9": -0.31, "C10": -0.47, "O11": -0.94}, "work_function_eV": {"clean": 4.87, "with_it": 4.9}, "d_band_centre_of_the_bonded_atoms_when_clean_eV": -1.44, "largest_move_of_a_slab_atom_Å": 0.15, "wavenumbers_cm-1": "1322i 166 179 210 221 257 278 294 302 330 364 385 408 425 472 506 535 599 632 750 825 928 999 1016 1107 1203 1227 1236 1260 1402 1496 2898 3005", "structure_Å": "C1 0.00 0.00 0.16; C2 -1.23 0.60 0.55; C3 -1.37 1.82 1.32; H4 -0.49 2.12 1.91; C5 -2.47 2.68 1.21; H6 -3.84 2.32 1.60; C7 -2.34 4.14 1.35; H8 -2.72 4.67 2.23; C9 -1.44 4.79 0.47; C10 -0.46 5.72 0.22; O11 -5.01 2.22 1.51; Ru(s) -0.39 -1.35 -1.48; Ru(s) -0.69 1.36 -1.47; Ru(s) 1.80 -1.06 -0.11; Ru(s) 1.58 1.61 -0.12; Ru(s) -2.77 -0.21 -0.66; Ru(s) -3.09 2.46 -0.79; Ru(s) -3.35 5.12 -0.62; Ru(s) -1.01 4.05 -1.47; Ru(s) -1.26 6.78 -1.48; Ru(s) 1.01 7.03 -0.12; Ru(s) 1.28 4.32 -0.12; Ru(s) -5.38 3.60 0.06; Ru(s) -5.04 0.83 0.07"}}, "run_times": ["a search for a fragment's poses with the learned potential PET-MAD (90 atoms): 705 s on 16 vCPUs (Intel Xeon).", "a search for a step's saddles with the learned potential PET-MAD (91 atoms): 1,117 s on 16 vCPUs (AMD EPYC).", "rev-vdW-DF2 search for a saddle and its ends in our DFT code, with the learned potential PET-MAD choosing the steps (91 atoms): 905 s on 16 vCPUs (AMD EPYC).", "rev-vdW-DF2 relaxation of a slab in our DFT code (80 atoms): 45 s on 16 vCPUs (AMD EPYC).", "rev-vdW-DF2 single point on a slab in our DFT code, with a search for lower electronic states, 3 runs (80 to 91 atoms): 29 to 720 s each on 16 vCPUs (AMD EPYC).", "r²SCAN+rVV10 single point on a slab in our DFT code, with a search for lower electronic states, 2 runs (80 to 91 atoms): 156 to 321 s each on 16 vCPUs (AMD EPYC, Intel Xeon).", "optB88-vdW single point on a slab in our DFT code, with a search for lower electronic states, 2 runs (80 to 91 atoms): 54 to 114 s each on 16 vCPUs (AMD EPYC, Intel Xeon).", "RPBE single point on a slab in our DFT code, with a search for lower electronic states, 2 runs (80 to 91 atoms): 37 to 140 s each on 16 vCPUs (AMD EPYC, Intel Xeon).", "searches for saddles and their ends with a learned potential, and not DFT (91 atoms): 26 s on one shared H100.", "rev-vdW-DF2 force constants of an adsorbate by finite differences in our DFT code, 2 runs (91 atoms): 832 to 2,196 s each on 16 vCPUs (AMD EPYC, Intel Xeon)."]}